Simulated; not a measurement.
{"subject": "Segregation of S in place of Si to the metastable form of the coincidence interface of Si-terminated NiSi2(111) with O-terminated α-quartz SiO2(0001)", "series": ["Guests in place of Si at the metastable form of the coincidence interface of Si-terminated NiSi2(111) with O-terminated α-quartz SiO2(0001), in which the guest changes", "S in place of Si at the interfaces of NiSi2 (fluorite), in which the other material or the faces that meet changes"], "method": "Plane-wave PAW r²SCAN, at a cutoff of 540 eV, with no spin–orbit coupling, zero-point energy or entropy. The periodic cell has 179 sites and one guest for every 0.88 nm² of the interface, 10.1 Å from its images. Its size is fixed, and its second interface, whose atoms are held, is 16.7 Å away across the NiSi2. The learned potential PET-MAD proposed forms at the interface from 76 starts. r²SCAN relaxed 7 of those forms, mostly the likeliest to be lowest. The perfect crystal, in a cell of 96 sites, was searched likewise. Throughout, the perfect crystal included, the guest replaces one Si atom. It may prefer another sort of site, which isn't compared here. A guest beside a vacancy wasn't tried, and a large one may lie lower there. Nor was it tried on the sites of the SiO2 or inside that, where it may lie lower. Relaxations ran to 0.015 eV/Å, looser than the program's default, on 4 k-points with a Gaussian smearing of 0.25 eV. Each energy is a single point on 24 k-points, at a smearing of 0.15 eV, with a search for lower electronic states, extrapolated to no smearing. In those the program solves a few k-points and interpolates to the rest, which isn't its default, and the search's trials take a coarser mesh. The other cells' meshes are about as dense. The other methods are such single points on r²SCAN's lowest structures, scaled to their own volume of NiSi2: PBEsol (510 eV, lengths × 1.0007) and RPBE (510 eV, lengths × 1.0174). Neighbours are an element's atoms up to 1.25 times as far as its nearest. A segregation energy is a form's energy less that of the guest's lowest form in the perfect crystal, so a negative one means that the interface binds it. Whether the guest would dissolve or precipitate isn't tested.", "known_errors": "In our tests on 6 cases at interfaces, twice the area moved the lowest segregation energy by 0.04 eV on average (8% of the mean size, and at most 0.11 eV), and the change in the work of separation by 0.07 eV on average (8% of the mean size, and at most 0.18 eV). Harder searches on other potentials found a form over 0.05 eV lower, in the bulk or at the interface, in none of 20 random cases, and on the faces in 4 of 20. None of those tests had a compound wire or SiO2. ", "lab_check": "Too few measurements could be compared to pass or fail our segregation energies at interfaces. Against the only one, a loosely measured enthalpy at Al's interface with Al₂O₃, r²SCAN bound the guest too weakly, by 57% of the measured size.", "clean_interface": {"method": "r²SCAN", "surface_cells_of_wire_and_partner": [7, 4], "angle_between_their_shortest_lattice_vectors_deg": 19.1, "wire_strain_percent": 0, "partner_principal_strains_percent": [2.4, 2.4], "wire_thickness_A": 16.7, "partner_thickness_A": 10.9, "wire_atoms_in_a_full_layer": 21, "wire_atoms_added_at_the_interface": 6, "wires_outer_layers": [{"atoms": 27, "spacing_from_the_partners_first_layer_A": 3.19}], "pairs_across_the_interface": {"Ni-O": {"shortest_A": 3.21}, "Ni-Si": {"shortest_A": 3.96}, "Si-O": {"shortest_A": 1.61, "within_2.12_A": {"pairs_per_nm2": 9.1, "mean_A": 1.64}}, "Si-Si": {"shortest_A": 3.0}}, "a_layer_of_the_wire": "It has 3 planes, over which its values are means. The outermost plane is 1.78 Å from the partner's first layer.", "work_of_separation_J_m2": 5.47, "parted_face": "The faces keep the interface's own arrangement or number of atoms, so they aren't both perfect.", "work_of_adhesion_against_a_perfect_face_J_m2": 4.78, "work_of_parting_one_layer_within_the_wire_J_m2": 2.41, "bonds_that_the_partners_bare_face_formed_A": {"O-O": [1.45, 1.45]}, "partner": "Every layer of it has distorted, by 0.23 to 0.83 Å.", "found_by": "learned potentials' searches over translations and the number of the wire's formula units, with the lowest forms relaxed in r²SCAN. The orientation and termination were chosen, and the interface was kept sharp.", "antisites": "The clean interface already has Ni on a site of the crystal's Si (2.4 Å from the plane). Sites here are named by their atoms in the clean cell. So a guest or vacancy in such an atom's place is really on the other sublattice, and its binding includes that antisite's removal, while the other element in its place restores the crystal's order."}, "doubts": ["Some of these results are doubtful; see the notes after them."], "in_the_perfect_crystal": [{"form": "in place of Si", "r²SCAN": {"site_without_the_guest": {"neighbours": "4 Ni at a mean 2.33 Å and 6 Si at a mean 2.69 Å", "Voronoi_volume_A3": 14.0}, "guest_to_neighbours_A": {"Ni": [2.35, 2.35, 2.36, 2.36], "Si": [2.76, 2.77, 2.77, 2.77, 2.77, 2.78]}, "guest_Voronoi_volume_A3": 14.9, "largest_move_of_the_host_A": 0.08, "guest_Bader_charge_e": -0.58}}], "at_the_interface": [{"form": "in place of Si, 0.2 Å from the plane", "such_places_per_nm2": 1.14, "r²SCAN": {"site_without_the_guest": {"neighbours": "4 Si at a mean 2.40 Å, 1 Ni at a mean 2.40 Å and 7 O at a mean 3.43 Å", "Voronoi_volume_A3": 17.0}, "guest_off_that_site_A": 1.02, "guest_to_neighbours_A": {"Si": [2.13, 2.15], "O": [2.89, 3.01, 3.06, 3.08, 3.2, 3.25]}, "guest_Voronoi_volume_A3": 20.1, "largest_move_of_the_host_A": 1.13, "guest_Bader_charge_e": -1.36, "segregation_energy_eV": -1.89}}, {"form": "off its site, 0.7 Å from the plane, with one Si site left empty 2.4 Å away", "such_places_per_nm2": 1.14, "r²SCAN": {"site_without_the_guest": {"neighbours": "3 Ni at a mean 2.35 Å and 4 Si at a mean 2.57 Å", "Voronoi_volume_A3": 17.1}, "guest_off_that_site_A": 2.43, "guest_to_neighbours_A": {"Si": [2.19, 2.21], "Ni": [2.24], "O": [2.87, 2.89, 3.16, 3.29]}, "guest_Voronoi_volume_A3": 19.8, "largest_move_of_the_host_A": 0.66, "guest_Bader_charge_e": -1.24, "segregation_energy_eV": -1.89}}, {"form": "in place of Si, 2.1 Å from the plane (the roomiest site)", "such_places_per_nm2": 1.14, "r²SCAN": {"site_without_the_guest": {"neighbours": "3 Ni at a mean 2.31 Å and 3 Si at a mean 2.60 Å", "Voronoi_volume_A3": 22.1}, "guest_to_neighbours_A": {"Ni": [2.3, 2.32, 2.35], "Si": [2.79, 2.8, 2.87]}, "guest_Voronoi_volume_A3": 22.9, "largest_move_of_the_host_A": 0.1, "guest_Bader_charge_e": -0.61, "segregation_energy_eV": -1.88}}, {"form": "in place of Si, 2.1 Å from the plane", "such_places_per_nm2": 1.14, "r²SCAN": {"site_without_the_guest": {"neighbours": "3 Ni at a mean 2.35 Å, 4 Si at a mean 2.58 Å and 2 O at a mean 3.41 Å", "Voronoi_volume_A3": 18.1}, "guest_off_that_site_A": 0.51, "guest_to_neighbours_A": {"Si": [2.15], "Ni": [2.29, 2.42, 2.81], "O": [2.93, 3.21]}, "guest_Voronoi_volume_A3": 20.4, "largest_move_of_the_host_A": 0.25, "guest_Bader_charge_e": -1.03, "segregation_energy_eV": -1.54}}, {"form": "in place of Si, 2.2 Å from the plane", "such_places_per_nm2": 1.14, "r²SCAN": {"site_without_the_guest": {"neighbours": "3 Ni at a mean 2.30 Å and 4 Si at a mean 2.58 Å", "Voronoi_volume_A3": 16.5}, "guest_off_that_site_A": 0.31, "guest_to_neighbours_A": {"Si": [2.28, 2.85], "Ni": [2.3, 2.31, 2.32]}, "guest_Voronoi_volume_A3": 17.0, "largest_move_of_the_host_A": 0.19, "guest_Bader_charge_e": -0.83, "segregation_energy_eV": -1.37}}, {"form": "off its site, 0.8 Å from the plane, with one Si site left empty 2.6 Å away", "such_places_per_nm2": 1.14, "r²SCAN": {"site_without_the_guest": {"neighbours": "4 Ni at a mean 2.35 Å and 4 Si at a mean 2.66 Å", "Voronoi_volume_A3": 15.6}, "guest_off_that_site_A": 2.64, "guest_to_neighbours_A": {"Si": [2.14, 2.2], "Ni": [2.41], "O": [2.81, 3.01, 3.47]}, "guest_Voronoi_volume_A3": 20.6, "largest_move_of_the_host_A": 0.68, "guest_Bader_charge_e": -1.23, "segregation_energy_eV": -1.13}}], "lowest_form": {"segregation_energy_eV": {"r²SCAN": -1.89, "PBEsol": -1.5}, "agreement": "The methods agree on the sign. In r²SCAN and PBEsol the interface binds the guest. They span 0.39 eV, or 21% of the largest."}, "cohesion": {"method": "The cell is parted between its two materials by 13 Å of vacuum, with a dipole correction, and relaxed. The change in the work of separation is the guest's energy on the faces less that in its lowest form at the interface (Rice and Wang's measure), so a positive one strengthens it and a negative one embrittles it. This is ideal brittle parting, with no plasticity, and it matters only as far as the guest gathers there. r²SCAN relaxed 6 of the potential's forms on the faces. The two materials stay joined at the cell's second interface.", "lab_check": "This sort missed its lab check, of the sign of a guest's effect on adhesion. With the guest in the lowest form that counted on either face, r²SCAN (in some cases r²SCAN+rVV10) had the right sign in 12 of 13 cases where it lowers a measured adhesion, and in 6 of 11 where it raises one (3 of 11 before we found values on oxides' faces unsound, and stopped counting them). With the guest kept on the wire's face those were 9 of 13 and 9 of 11. Most of the measurements are loose, and a bare face can be far more reactive than a real one.", "doubts": ["The bare oxygen-rich face is far more reactive than a real one, and the lowest way of pairing its oxygens wasn't searched for.", "Some of these results are doubtful; see the notes after them."], "with_the_guest_on_the_face_of_the_wire": {"form": "in place of Si, 0.5 Å beyond the outermost plane of the face of NiSi2", "r²SCAN": {"site_without_the_guest": {"neighbours": "3 Si at a mean 2.41 Å and 1 Ni at a mean 2.62 Å"}, "guest_off_that_site_A": 1.11, "guest_to_neighbours_A": {"Si": [2.17, 2.2]}, "largest_move_of_the_host_A": 0.54, "guest_Bader_charge_e": -1.27, "change_in_work_function_eV": 0.18, "segregation_energy_eV": -3.67}, "change_in_work_of_separation_eV_per_guest": {"r²SCAN": -1.79, "PBEsol": -1.6}, "at_this_coverage": {"r²SCAN": {"J_m2": -0.33, "percent_of_the_clean_work": -6.0}}, "agreement": "The methods agree on the sign. In r²SCAN and PBEsol it lowers the work of this parting, which may not be the easiest. They span 0.19 eV, or 11% of the largest."}, "with_the_guest_on_the_face_of_the_other_material": "No value is given. That parting may be the easier one.", "notes_on_the_results": {"doubts": ["In r²SCAN, PBEsol and RPBE, on the faces, the cell without the guest is magnetic, and the guest can change its moments.", "The clean NiSi2 parts more easily within itself, so this isn't where the joint would break, and its own atoms may also gain by staying on the other face.", "So its faces are metastable, and the value of a guest that disturbs them is unsure by up to about 1.2 eV."]}}, "structure": {"about": "The lowest form at the interface, relaxed in r²SCAN, in Å, from the guest outwards. The interface is normal to z.", "cell": [[9.52, 3.298, 0.0], [-7.616, 6.596, 0.0], [-0.165, -0.34, 27.524]], "atoms": "S 0.00 0.00 0.00; Si -0.66 -2.00 0.29; Si 0.81 -0.07 -1.99; O -1.86 -1.73 1.38; O 0.57 -2.79 0.99; O 1.36 2.58 0.93; O 2.92 0.42 0.88; Ni -1.10 1.06 -2.81; O 1.22 0.68 2.88; Si 2.17 1.48 1.84; O -1.43 0.44 2.88; Si -2.54 -0.51 2.22; Si 0.38 3.52 -0.01; Si -2.93 0.01 -1.98; Ni 0.92 -2.25 -2.74; Si -0.99 -1.14 -3.40; Si -1.11 3.09 -1.77; Si -1.02 -3.15 -1.75; O -3.46 0.53 1.36; Si -0.13 0.79 3.78; Ni 2.62 1.17 -2.67; Si 0.78 2.27 -3.26; Si 4.34 0.36 0.04; Si 2.88 -1.10 -3.16; Ni -2.87 -2.13 -2.71; Si 1.20 -3.91 1.94; O -0.46 4.38 1.07; Si 2.75 3.28 -1.86; Si 2.77 -3.34 -1.92; O 3.35 2.26 2.69; Si -4.83 0.33 0.51; O -0.15 2.32 4.30; O 2.41 -3.27 2.75; O -3.56 -1.19 3.28; Ni 0.89 4.44 -2.18; Si -3.00 2.12 -3.42; O -0.18 -0.23 5.04; Ni -4.87 -1.00 -1.12; Ni 4.65 -0.02 -2.11; Si -1.05 1.11 -5.02; O 0.01 -4.44 2.89; O -1.09 -2.62 4.50; O 5.31 -0.37 1.14; Si 0.91 -2.19 -4.96; Ni -4.89 1.03 -2.69; Si 2.78 1.10 -4.92; O 3.36 -1.50 4.43; Si -1.19 -4.12 3.92; Ni 4.71 -2.39 -2.62; Si 3.71 -2.86 3.62; Ni -1.01 -1.10 -5.76; Si -0.87 -1.55 5.69; Si -4.87 -1.23 -3.44; O -5.86 1.46 1.02; Ni 0.88 2.27 -5.63; Si -2.92 -2.18 -4.94; O 4.96 -2.59 2.61; O -3.63 2.51 4.66; Si 0.36 3.21 5.56; Ni 2.82 -1.09 -5.69; Si -5.05 -1.07 3.89; Si 0.91 0.04 -6.41; Si 0.86 4.44 -4.68; O 4.25 0.96 4.84; Si 6.03 -1.52 2.00; Si 3.76 -0.41 5.55; Ni -2.96 2.19 -5.79; O 2.44 -0.04 6.42; O -2.28 -1.22 6.44; O 0.87 4.67 5.08; O 1.58 2.47 6.32; O -5.16 0.32 4.68; Si -4.85 1.07 -4.94; O 0.15 -2.19 6.74; Si 4.70 -2.22 -4.87; Si -2.92 0.00 -6.51; Si 6.55 -1.12 -2.99; Si -1.04 3.33 -6.43; Si -1.01 -3.31 -6.45; Si -4.56 1.53 5.58; O -0.93 3.46 6.47; Si 1.79 1.17 7.29; Ni -4.83 -1.09 -5.77; O 6.86 -0.91 3.25; Si 2.77 -3.28 -6.45; Si 2.78 3.31 -6.47; O -3.68 0.94 6.80; Si -6.79 2.16 -3.25; O 0.32 0.89 7.88; Si 4.73 -0.02 -6.40; Si 1.03 -3.41 7.31; Si -3.04 -0.33 7.58; Si -0.97 -1.07 -8.05; O 4.96 -1.02 6.44; Si 0.92 2.26 -7.98; Si 2.85 -1.07 -8.00; Ni 6.64 -1.11 -5.58; Ni 0.95 0.06 -8.73; O -5.82 2.37 6.13; Si -2.90 2.22 -8.07; O 2.15 -2.69 8.21; O -1.97 0.06 8.72; O 2.81 1.41 8.51; Ni -6.76 2.18 -5.67; O 0.03 -4.42 8.08; Si -0.59 0.72 9.22; O -2.83 3.53 8.10; Ni -2.87 0.02 -8.85; Ni -0.98 3.35 -8.76; Ni -0.97 -3.27 -8.79; Si -4.79 -1.06 -8.06; O -4.24 -1.09 8.36; Si 5.82 -2.08 7.32; Si -0.95 1.15 -9.55; Ni 2.81 -3.26 -8.81; Si 0.93 -2.13 -9.55; Ni 2.82 3.34 -8.82; Ni 4.77 0.03 -8.74; Si 2.86 1.13 -9.54; Si 3.52 -2.72 9.04; O 0.35 -0.22 10.17; Si -1.27 -4.56 9.04; Si -2.87 -2.18 -9.60; O -1.02 2.07 10.02; Si 4.05 1.94 9.38; Si 6.66 -1.07 -7.95; O 3.93 -1.28 9.65; O 0.69 3.92 9.82; Si 0.92 4.44 -9.58; Si -6.71 2.22 -8.00; O -1.22 -3.34 10.11; O 6.85 -1.20 8.22; Si -4.78 1.14 -9.60; Si 4.74 -2.15 -9.54; Si 0.99 0.07 -11.10; Si -0.28 3.21 10.97; O -4.38 2.84 10.26; Si -2.82 0.04 -11.18; O 4.53 0.93 10.61; Si -0.93 -3.23 -11.14; Si -0.93 3.38 -11.11; Si 0.81 -0.19 11.76; O -6.02 -0.07 10.20; Ni -0.88 1.18 -11.84; Si 2.86 -3.23 -11.15; Si 4.44 -0.69 11.11; Si 2.86 3.38 -11.16; Ni 0.97 -2.10 -11.86; Si 4.78 0.07 -11.10; Ni 2.89 1.17 -11.82; Si -1.09 -3.50 11.75; Si -2.90 -0.20 11.97; Ni -2.84 -2.18 -11.92; Si 2.76 -3.55 11.83; Si -0.93 -1.02 -12.64; Ni 0.95 4.48 -11.89; Ni 0.94 2.04 12.55; Ni -1.08 -1.35 12.68; Ni -4.73 1.14 -11.92; Ni 2.74 -1.28 12.57; Ni 4.78 -2.10 -11.83; Si 1.02 2.29 -12.71; Si 2.89 -1.00 -12.70; Si -2.79 2.30 -12.59; Ni -2.99 1.93 12.75; Si -0.99 0.91 13.25; Si 0.85 -2.38 13.19; Si -6.71 -0.08 11.72; Ni -4.84 -1.35 12.58; Si 2.78 0.88 13.27; Si -4.73 -1.07 -12.71; Si -2.99 -2.56 13.18; Si 0.82 4.22 13.24; Ni 6.46 -1.48 12.34; Si -4.91 0.86 13.21; Si 4.62 -2.46 13.26; Si -6.65 2.29 -12.66; Ni -6.80 2.03 12.63; Si 6.66 -1.06 -12.84"}, "notes_on_the_results": {"doubts": ["The clean interface is only metastable. ", "A form that counts at the interface moves three or more of the host's atoms by over 0.6 Å in this narrow cell, so its energy may depend on the coverage. ", "In its lowest form at the interface the two sides have sheared by 0.5 Å, which one atom couldn't do to a wide interface, so its energy depends on the cell's coverage.", "In RPBE, at the interface, there's no value. Another form or spin state lies over 0.05 eV below r²SCAN's lowest there, in that method."]}, "run_times": ["relaxations with the learned potential PET-MAD, which propose the guest's sites, 3 runs (96 to 179 atoms): 71 to 965 s each on 16 vCPUs (AMD EPYC, Intel Xeon).", "r²SCAN relaxation, 14 runs (96 to 179 atoms): 92 to 2,505 s each on 8 vCPUs (AMD EPYC, Intel Xeon).", "r²SCAN single point, with a search for lower electronic states, in the DFT code, 2 runs (96 atoms): 524 to 572 s each on 8 vCPUs (AMD EPYC).", "PBEsol stresses of the perfect crystal, for its lattice, in the DFT code (3 atoms): 6 s on 16 vCPUs (AMD EPYC).", "PBEsol single point, with a search for lower electronic states, in the DFT code, 2 runs (96 atoms): 288 to 304 s each on 8 vCPUs (AMD EPYC, Intel Xeon).", "RPBE stresses of the perfect crystal, for its lattice, in the DFT code (3 atoms): 6 s on 16 vCPUs (AMD EPYC).", "RPBE single point, with a search for lower electronic states, in the DFT code, 2 runs (96 atoms): 303 to 368 s each on 8 vCPUs (AMD EPYC, Intel Xeon).", "r²SCAN single point, with a search for lower electronic states, in the DFT code, 3 runs (179 atoms): 811 to 890 s each on 16 vCPUs (AMD EPYC).", "r²SCAN single point, with a search for lower electronic states, in the DFT code, 8 runs (179 atoms): 44 to 155 s each on one H100.", "PBEsol single point, with a search for lower electronic states, in the DFT code, 3 runs (179 atoms): 25 to 77 s each on one H100.", "PBEsol single point, with a search for lower electronic states, in the DFT code (179 atoms): 597 s on 16 vCPUs (Intel Xeon).", "RPBE single point, with a search for lower electronic states, in the DFT code, 3 runs (179 atoms): 42 to 82 s each on one H100.", "RPBE single point, with a search for lower electronic states, in the DFT code (179 atoms): 441 s on 16 vCPUs (AMD EPYC).", "r²SCAN relaxation, 2 runs (179 atoms): 1,036 to 1,198 s each on 16 vCPUs (AMD EPYC).", "r²SCAN relaxation, 10 runs (179 atoms): 27 to 56 s each on one H100.", "r²SCAN relaxation (179 atoms): 51 s on one H200.", "r²SCAN single point, with a search for lower electronic states, in the DFT code (179 atoms): 135 s on one H200.", "PBEsol single point, with a search for lower electronic states, in the DFT code, 2 runs (179 atoms): 76 to 77 s each on one H200.", "RPBE single point, with a search for lower electronic states, in the DFT code, 2 runs (179 atoms): 77 to 85 s each on one H200."]}